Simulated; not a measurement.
{"material": "amorphous Si₇₀Mg₃₀ oxynitride with 60% N", "nominal_atomic_percent": {"Mg": 13.0, "N": 34.0, "O": 22.67, "Si": 30.33}, "how_its_cells_were_made": "The learned potential PET-MAD-S 1.6 cooled 6 melts of about 100 atoms (starting temperature 3800 to 4200 K) at 84 to 93 K/ps, with its pressure corrected to DFT's, to 45% of their starting temperature, and then to 300 K in a few ps. VASP, in r²SCAN+rVV10 without spin, then relaxed each glass's atoms and volume at 0 K. Springs kept the hot anions from pairing. So fast a quench leaves more disorder than a real glass has, and the composition may really crystallise or unmix.", "cell": "Number 1 of 6. One cell's values scatter about the glass's.", "atoms_in_the_cell": {"Mg": 13, "N": 34, "O": 22, "Si": 30}, "structure": {"method": "A learned potential's quench, last relaxed in r²SCAN+rVV10 by our DFT code.", "cubic_cell_side_angstrom": 10.422, "positions_angstrom": {"Mg": [[7.58, 8.37, 3.74], [6.2, 9.56, 9.14], [2.14, 5.22, 4.53], [10.36, 1.8, 3.8], [7.81, 2.93, 2.69], [8.23, 0.6, 0.13], [2.29, 6.09, 0.8], [8.52, 3.5, 5.71], [5.34, 4.06, 3.77], [0.0, 8.71, 9.63], [8.41, 7.63, 7.98], [4.61, 3.76, 6.4], [3.6, 1.34, 8.71]], "N": [[6.88, 6.24, 7.24], [2.27, 9.67, 2.15], [8.18, 8.94, 9.64], [9.63, 1.66, 9.48], [1.74, 2.58, 0.18], [1.7, 4.48, 2.2], [4.3, 6.08, 0.81], [9.24, 8.11, 4.79], [0.97, 6.55, 5.49], [9.23, 4.61, 0.95], [10.37, 1.03, 1.7], [6.59, 5.09, 10.11], [4.62, 7.9, 5.99], [3.26, 8.45, 10.24], [6.44, 6.81, 4.38], [3.49, 10.36, 4.71], [10.27, 6.19, 3.01], [6.52, 4.59, 2.14], [3.17, 1.89, 2.64], [1.63, 2.16, 5.03], [7.61, 9.75, 1.87], [7.8, 3.43, 8.08], [2.41, 7.23, 7.75], [0.14, 4.2, 8.93], [6.71, 10.16, 4.4], [6.22, 1.72, 2.16], [2.31, 4.39, 6.5], [5.02, 7.75, 8.7], [0.37, 6.69, 0.22], [8.81, 5.43, 5.34], [8.15, 7.03, 1.42], [1.34, 10.3, 10.0], [4.25, 3.35, 0.97], [3.72, 9.93, 7.68]], "O": [[5.05, 2.6, 7.96], [1.98, 2.38, 8.02], [4.86, 10.08, 2.4], [3.92, 7.92, 3.44], [10.27, 7.82, 7.87], [10.15, 2.84, 6.82], [4.08, 5.53, 4.4], [9.08, 0.03, 5.99], [2.62, 4.85, 9.19], [4.36, 2.63, 4.86], [4.41, 5.51, 7.39], [3.94, 0.69, 0.28], [8.7, 5.9, 8.99], [6.45, 4.24, 5.46], [1.06, 9.17, 6.13], [6.65, 1.04, 9.3], [9.68, 3.53, 3.28], [6.96, 1.27, 6.7], [10.22, 8.71, 1.74], [8.29, 1.96, 4.5], [0.26, 10.24, 3.92], [5.91, 8.38, 0.54]], "Si": [[1.66, 3.52, 9.22], [3.39, 8.44, 8.51], [4.69, 7.46, 0.02], [2.7, 9.92, 0.49], [3.13, 1.71, 4.37], [7.65, 5.38, 1.13], [2.76, 5.53, 7.65], [7.55, 8.5, 0.75], [4.79, 6.99, 4.46], [6.59, 2.08, 8.06], [6.44, 0.14, 2.77], [5.3, 4.7, 0.85], [7.69, 0.68, 5.35], [3.58, 9.49, 3.21], [3.96, 9.49, 6.08], [1.41, 2.95, 6.48], [9.93, 5.38, 9.97], [4.61, 1.71, 1.58], [10.39, 4.6, 2.35], [9.9, 6.55, 4.71], [5.29, 6.9, 7.29], [9.5, 2.92, 8.41], [2.59, 3.15, 1.58], [7.19, 5.74, 5.45], [9.89, 7.13, 1.66], [0.52, 1.3, 0.11], [1.02, 7.62, 6.76], [7.33, 5.07, 8.58], [0.57, 10.02, 2.32], [10.12, 9.43, 5.25]]}}, "density": {"method": "The volume that VASP's r²SCAN+rVV10 gave after the learned potential's quench.", "known_error": "It was 4% from the measured density (root mean square) in 45 oxide glasses and dense films.", "g_per_cm3": 2.91}, "thermal_conductivity": {"method": "Calculated by the harmonic theory of Allen and Feldman, in r²SCAN+rVV10 without spin, by our plane-wave PAW DFT code. That relaxed the cell's atoms again at its volume, to 0.003 eV/Å, and found its force constants by perturbation theory, at 500 eV and Γ. They were interpolated to 4×4×4 wavevectors, with the long-ranged forces of the Born charges. A mode's diffusivity sums its couplings to the others by the heat flux, and we gave that sum's delta function a Gaussian's standard deviation of 1.6 meV, which is four spacings of the lower half of the modes. The modes have Bose–Einstein statistics, and the structure is frozen at every temperature. Anharmonicity, the long free paths of sound waves, any electrons' heat and a film's interfaces are left out.", "known_error": "It usually reads low, and it failed its check on films. For about 55 bulk oxide glasses at room temperature, it gave a median 0.8 of the measured value, and 0.65 to 1.1 for eight in ten. About a quarter of those were measured as diffusivities, which we multiplied by our own heat capacities. For 19 oxide and nitride films the median was 0.8 too, but that range was 0.5 to 1.6, and it predicted the changes between one laboratory's films no better than assuming none. In–Zn and In–Ga–Zn oxides read 0.45 to 0.75, and no oxide of Hf or Zr could be checked. Other temperatures are nearly unchecked, and the cold values can be much lower still, as Si₃N₄'s was at 100 K.", "at_300_k_w_per_m_k": 1.28, "along_x_y_and_z_at_300_k_w_per_m_k": [1.25, 1.4, 1.17], "by_temperature_w_per_m_k": {"100 K": 0.514, "150 K": 0.8, "200 K": 1.01, "250 K": 1.16, "300 K": 1.28, "400 K": 1.43, "500 K": 1.52, "600 K": 1.57}}, "dielectric_response": {"method": "Perturbation theory in r²SCAN+rVV10 by our DFT code, on a shifted 2×2×2 mesh, with the ions' part from the harmonic modes at Γ. One soft mode can dominate that part in a cell.", "known_error": "These weren't themselves checked against measurements. In 356 oxide cells both constants were a median 2% above those of a method in VASP, whose static constant erred by about 25% against measured oxides. That one was 1.6 to 1.8 times too high for five of nine films with much La or Zr, and only 0.4 to 0.6 of the four highest measured constants, those of Nb₂O₅, SrTa₂O₆, LaLuO₃ and a bismuth borate.", "electronic_dielectric_constant": 3.48, "static_dielectric_constant": 10.1, "mean_born_charges_e": {"Mg": 2.12, "N": -2.29, "O": -1.97, "Si": 3.12}}, "run_times": ["r²SCAN+rVV10 relaxation, perturbation theory with a field and Allen–Feldman sums in our DFT code (99 atoms): 439 s on 16 vCPUs (AMD EPYC)."]}